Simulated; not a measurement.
{"formula": "PtS", "space_group": "P4_2/m", "property": "point defect", "of": {"defect": "S vacancy"}, "method": {"name": "DD-RSH-CAM supercell at one k-point, with the atoms held where r²SCAN left them after a search in PBEsol, and corrected for its size", "program": "VASP 6.6.1, with our DFT code for the band gap and the permittivities, and pydefect 0.10.1 for the correction", "known_error": "Seven anion vacancies' levels were 0.2 eV from measured ones on average."}, "notes": ["Those differ slightly, which adds to the error of any difference between the runs, and can by itself fail a check.", "The remaining notes are on the crystal's structure and ground state.", "A real form can lie above another if it is made at high pressure or temperature. DFT can also misrank two forms, as r²SCAN puts rutile above anatase, and hcp Co above bcc."], "caution": "Some of these results are doubtful; see the notes after them.", "structure": {"cell": {"a": 6.45, "c": 6.616}, "sites": [["Pt", "2c", 0, 0.5, 0], ["Pt", "2e", 0, 0, 0.25], ["Pt", "4j", 0.4709, 0.2556, 0], ["S", "8k", 0.1937, 0.3072, 0.2269]], "relaxed_in": "r²SCAN", "starting_structure": "a calculated one from the Materials Project"}, "values": {"host_band_gap_eV": 1.18}, "ground_state": {"method": "r²SCAN", "program": "our DFT code", "energy_above_hull_meV_per_atom": 36, "magnetic_order": "none"}, "notes_on_the_results": {"notes": ["Charges from +2 to 0 were calculated, in a supercell of 64 atoms whose images lie 11.3 Å apart. There, at one mean-value k-point, away from Γ, VASP relaxed six defect structures with PBEsol, and then, with r²SCAN, the best at each charge that the defect held. A relaxation stops, often at its first step in the second functional, once it is predicted to gain under 4 meV more in the first or 8 meV in the second, and that gain is counted. One that runs out of steps may have up to 50 meV left. The size correction (after Kumagai and Oba) uses a static permittivity of 15.3 to 15.9 by axis, from our DFT code's perturbation theory with r²SCAN. That functional gives this crystal a direct gap of only 0.54 eV, so the permittivity is a rough one, from a coarse k-mesh that avoids the points of high symmetry.", "VASP then ran DD-RSH-CAM on three of the defect's structures and on the perfect cell, with the atoms held. Those are the states that were stable in r²SCAN or might become so, and the hybrid hasn't tested any other charge. The valence-band top is the perfect cell's highest level, moved by r²SCAN's step from its k-point to the true top, and the gap of 1.2 eV is DD-RSH-CAM's by our DFT code. These values leave out spin–orbit coupling, which narrows the ground state's gap by 0.07 eV. DD-RSH-CAM's share of exact exchange falls from 100% at short range to 6% at long range, which is the inverse of the crystal's electronic permittivity, and is half way between at 0.3 Å. Where a band edge is made of d levels whose shell isn't full, DD-RSH-CAM's gap can be far too wide: by 1 to 3 eV in the monoxides from MnO to NiO (Liu et al., 2020, J. Phys.: Condens. Matter 32, 015502). In our tests it is 0.7 eV too wide in TiO₂, whose shell is empty, and in LiCoO₂, whose cobalt has no moment, it is 6.5 eV where HSE06 gives 4.2.", "A carrier is widely spread in the hybrid. In so small a cell its exchange with itself and the size correction then make its level too deep, so that isn't settled.", "As the Fermi level rises through the gap, the defect's charge seems to go from +2 to +1, then 0. (+2/+1) isn't settled, and came out 0.07 eV above the valence-band top and 1.10 eV below the conduction-band bottom. (+1/0) isn't settled, and came out 0.37 eV above the valence-band top and 0.81 eV below the conduction-band bottom. No negative state was found to be stable in the gap.", "Counting from the valence-band top, the study from r²SCAN's energies, in HSE06's gap of 1.3 eV, has no level in the gap.", "At a charge of +2, its 4 nearest Pt (at first 2.32 to 2.36 Å away) move about 0.05 Å inwards. At a charge of +1, with one unpaired electron, its 4 nearest Pt (at first 2.32 to 2.36 Å away) move about 0.05 Å inwards. At a charge of 0, its 4 nearest Pt (at first 2.32 to 2.36 Å away) move about 0.05 Å inwards.", "At a charge of +2 and +1 a carrier has a wide orbital, which in so small a cell gains up to 0.12 eV too much by exchange with itself, so it may be bound that much less.", "No run was made at a negative charge, since the search stops where PBEsol shows no level of the defect's own for more electrons, so such a state isn't ruled out. That near the valence-band top, and at so high a charge, (+2/+1) may not lie in the gap at all, given the error of the correction for the cell's size.", "The remaining notes are on the crystal's structure and ground state.", "The crystal lies 36 meV per atom above another structure of this formula, a measured one (COD 1011334) in space group P4_2/mmc.", "In r²SCAN, a gap as narrow as this crystal's is often half the real one, or less."]}, "run_times": {"this_property": ["Our DFT code, r²SCAN DFPT permittivity and Born charges with their ground state (16 atoms, 128 k-points, further k-points of its own for the field's response): 70 s on 16 vCPUs (AMD EPYC).", "Our DFT code, RPA@r²SCAN dielectric matrix at one q-point with its ground state (16 atoms, 2 k-points, 1,148 empty bands, 150 eV screening cutoff): 28 s on 16 vCPUs (AMD EPYC).", "Our DFT code, DD-RSH-CAM single point (16 atoms, 54 k-points): 71 s on 16 vCPUs (AMD EPYC).", "Our DFT code, DD-RSH-CAM's screened stand-in single point with band energies (16 atoms, 54 k-points, bands at 5 k-points): 2.0 min on 16 vCPUs (AMD EPYC).", "Our DFT code, r²SCAN single point (16 atoms, 36 k-points): 6 s on 4 vCPUs (AMD EPYC).", "Our DFT code, HSE06 single point with band energies (16 atoms, 54 k-points, bands at 5 k-points): 1.7 min on 16 vCPUs (AMD EPYC).", "Our DFT code, r²SCAN single point with band energies (16 atoms, 5×5×5 k-mesh, bands at 4 k-points): 14 s on 4 vCPUs (AMD EPYC).", "Our DFT code, r²SCAN DFPT permittivity and Born charges with their ground state (16 atoms, 32 k-points): 2.5 min on 16 vCPUs (AMD EPYC).", "Our DFT code, r²SCAN DFPT Γ-point phonons with their ground state (16 atoms, 32 k-points): 10 min on 16 vCPUs (AMD EPYC).", "pydefect, finite-size charge corrections, 7 runs: 1 to 3 s each on 4 vCPUs (AMD EPYC), summing to 14 s.", "Its runs, timed or not, include those on the perfect crystal, and the semilocal search for the defect's structures."]}}